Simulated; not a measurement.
{"formula": "Ti4CuGa5", "space_group": "P4/m", "property": "Bader charges", "method": {"name": "r²SCAN, with Bader's analysis of the density", "program": "our DFT code", "known_error": "In our tests on over 100 crystals, our DFT code's and VASP's mean charges of an element differed by 0.01 e in the median, and by about 0.3 e at most, in perchlorates, where our DFT code's match a calculation with all the electrons."}, "notes": ["Sites are numbered by element in the order of the structure's list, and are given only where an element's atoms differ by 0.05 e or more.", "A Bader charge is not an oxidation state: in a salt it's usually smaller, and in an alloy it also counts how the atoms share the space.", "Our own script averages the atoms' charges, and gives any maximum of the density on a bond between two like atoms of a non-metal or metalloid to those atoms.", "Electrons between the atoms, as in an electride, count as an atom's unless the density has a maximum there."], "values": {"mean_charges_e": {"Ti": 1.04, "Cu": -0.42, "Ga": -0.75}, "charges_of_unlike_sites_e": {"Ga1": -0.9, "Ga2": -0.71}, "mean_basin_volumes_Å3": {"Ti": 11.6, "Cu": 14.3, "Ga": 18.0}}, "structure": {"cell": {"a": 6.222, "c": 3.893}, "sites": [["Ti", "4j", 0.1964, 0.3845, 0], ["Cu", "1a", 0, 0, 0], ["Ga", "1d", 0.5, 0.5, 0.5], ["Ga", "4k", 0.0975, 0.7016, 0.5]], "relaxed_in": "r²SCAN", "starting_structure": "a calculated one, made by putting other elements into a structure from the Materials Project or the Crystallography Open Database and relaxing it with the learned potential PET-OMat"}, "ground_state": {"method": "r²SCAN", "program": "our DFT code", "energy_above_hull_meV_per_atom": 25, "magnetic_order": "none"}, "run_times": {"this_property": ["Our DFT code, r²SCAN single point with Bader charges (10 atoms, 576 k-points): 30 s on 4 vCPUs (AMD EPYC)."]}}